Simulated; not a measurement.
{"material": "P4/mmm BaNb₄O₆(001) on P6₃/mmc Ti(10-10)", "family": "joints between two conductors", "design": {"substrate": "Ti", "film": "BaNb4O6", "fit": 1}, "method": "One abrupt interface between two stoichiometric slabs in vacuum, at 0 K, with the film strained to the substrate. Indices are on the axes of each space group's standard setting. Each crystal was relaxed beforehand in r²SCAN+rVV10 in VASP. The learned potential PET-MAD ranked its faces and endings, and with D3 chose the arrangement, and but for magnetic metals and some other magnets set the film's thinning and inner displacements and each slab's far face, which DFT holds as they are. r²SCAN+rVV10 in our DFT code (PAW, 480 eV, dipole correction) relaxed up to 6 Å on each side of the interface, and the same atoms of each slab alone, for up to three pairs of endings. The values are those of the pair with the highest work of separation less the cost of its two cuts, which is the potential's less what the bare slabs gain in DFT.", "check_against_measurements": {"summary": "The works were compared with published values for 30 pairs. The 6 pairs of solid elements, whose values rest on estimated surface energies, were 0.27 J/m² off (root mean square), but the 24 of a metal on a carbide, nitride or boride, mostly measured as liquid drops and then raised by 28% (the median by which the solid metals' calculated surface energies exceed their liquids' measured surface tensions), were 1.3 J/m² too high on average, and their differences hardly beat predicting none (1.15 against 1.26 J/m²). The work functions of 41 faces, nearly all of elements, were 0.31 eV off, and 0.11 eV too low on average. Works between other compounds, and the distance, are unchecked. About a fifth of the library was added after this comparison: most of its magnets, ordered alloys and semimetals, every crystal of over 24 atoms, and those with Pr, Nd or a noble gas.", "properties": {"work of separation": {"bar": "missed, with an error in a change of 1.18 J/m², against a bar of 0.45 and 1.44 for predicting no change", "least_change_taken_as_resolved": "1.45 J/m²"}, "contact potential": {"bar": "missed, with an error in a change of 0.41 eV, against a bar of 0.30 and 0.82 for predicting no change", "least_change_taken_as_resolved": "0.45 eV"}}}, "warnings": ["Nothing tests how far the two crystals would react in time, or whether this interface could be grown. Other faces, endings or oxygen contents can give very different values."], "caution": "Some of these results are doubtful; see the notes after them.", "substrate": {"formula": "Ti", "space_group": "P6_3/mmc", "lattice_lengths_A": [2.93, 2.93, 4.638], "face": "(10-10)", "cells_in_the_ending": 1, "outer_planes_before_relaxing": "Ti, Ti at 0.8 Å, Ti at 2.5 Å", "bare_work_function_eV": 3.97}, "film": {"formula": "BaNb4O6", "space_group": "P4/mmm", "lattice_lengths_A": [4.181, 4.181, 8.195], "face": "(001)", "cells_in_the_ending": 1, "outer_planes_before_relaxing": "NbO₂, Nb₂O at 2.1 Å", "on_the_relaxed_bare_face": "each element's outermost atom lies at a depth of 0.0 Å for O, 0.1 Å for Nb and 6.1 Å for Ba", "note": "The lattice lengths are the unstrained crystal's, and the bare levels the strained film's.", "bare_work_function_eV": 3.33}, "fit": "3 cells of BaNb₄O₆(001) on 4 of Ti(10-10), with [110] along [1-210], in 54.4 Å² and 106 atoms; the film is strained by +4.6% and −0.9% in the plane and −1.2% along its normal", "values": {"work_of_separation_J_per_m2": 3.18, "shortest_distance_across_A": 1.95, "contact_potential_eV": -0.64}, "standard_errors": {}, "definitions": {"work_of_separation_J_per_m2": "The energy to part the interface into two relaxed slabs, with the film still strained.", "shortest_distance_across_A": "The shortest distance between an atom of the substrate and one of the film.", "contact_potential_eV": "The film's work function less the substrate's, on the bare faces that join."}, "search": ["the learned potential PET-MAD, with D3's dispersion, relaxed 32 placings of 2 pairs of endings, and has a work of separation of 3.34 J/m² for this one", "Ti ends, before relaxing and in one cell of its face, in Ti, Ti at 0.8 Å, Ti at 2.5 Å", "BaNb₄O₆ ends, before relaxing and in one cell of its face, in NbO₂, Nb₂O at 2.1 Å"], "other_endings": ["in the same DFT with BaNb₄O₆ ending in BaO, NbO₂ at 2.0 Å, which ranks 1.25 J/m² behind: contact potential −2.68 eV and work of separation 1.93 J/m², with a bare work function of 1.30 eV for BaNb₄O₆ and O–Ti nearest across (its joined cell's furthest atom, of Ti, moved 0.80 Å)"], "bonding": "shortest distance across 1.95 Å (O–Ti, the film's atom first); contacts within 1.17 times their covalent radii and 0.7 Å of both atoms' shortest: O–Ti 11.0 per nm² at 1.95–2.06 Å, Nb–Ti 1.8 per nm² at 2.94 Å", "structure": {"cell_A": [[-5.86, 0.0, 0.0], [-2.93, -9.275, 0.0], [0.0, 0.0, 40.32]], "symbols": "Ti Ti Ti Ti Ti Ti Ti Ti Ti Ti Ti Ti Ti Ti Ti Ti Ti Ti Ti Ti Ti Ti Ti Ti Ti Ti Ti Ti Ti Ti Ti Ti Ti Ti Ti Ti Ti Ti Ti Ti Ba O O O Nb Nb Nb O Nb O O Ba O O O Nb Nb Nb O Nb O O Ba O O O Nb Nb Nb O Nb O O Ba O O O Nb Nb Nb O Nb O O Ba O O O Nb Nb Nb O Nb O O Ba O O O Nb Nb Nb O Nb O O", "substrate_atoms": 40, "positions_from_the_learned_potential_A": [[-2.94, -1.16, 6.74], [-4.4, -3.48, 7.55], [-4.4, -1.16, 9.13], [-5.86, -3.47, 9.95], [-2.93, -1.16, 11.64], [-4.39, -3.48, 12.48], [-4.46, -1.16, 14.3], [-5.86, -3.41, 15.02], [-3.74, -1.35, 17.26], [-4.38, -4.07, 17.44], [-5.87, -1.16, 6.74], [-1.47, -3.48, 7.55], [-1.47, -1.16, 9.13], [-2.93, -3.47, 9.95], [-5.86, -1.16, 11.64], [-1.46, -3.48, 12.48], [-1.52, -1.17, 14.3], [-2.92, -3.39, 15.02], [-0.82, -0.99, 17.26], [-1.52, -3.64, 17.51], [-2.94, -5.79, 6.74], [-4.4, -8.11, 7.55], [-4.4, -5.79, 9.13], [-5.86, -8.11, 9.95], [-2.93, -5.8, 11.64], [-4.39, -8.12, 12.48], [-4.4, -5.8, 14.14], [-5.86, -8.19, 15.01], [-2.8, -5.8, 16.4], [-4.38, -7.54, 17.43], [-5.87, -5.79, 6.74], [-7.33, -8.11, 7.55], [-7.33, -5.79, 9.13], [-2.93, -8.11, 9.95], [-5.86, -5.8, 11.64], [-7.32, -8.12, 12.48], [-7.31, -5.8, 13.98], [-2.91, -8.22, 15.01], [-6.04, -5.8, 16.33], [-7.38, -7.97, 17.51], [-2.61, -2.7, 33.44], [-5.55, -2.72, 33.58], [-4.08, -1.17, 31.67], [-4.07, -4.25, 31.67], [-5.54, -2.71, 31.56], [-4.07, -1.16, 29.55], [-4.07, -4.26, 29.55], [-2.61, -2.71, 29.58], [-5.54, -2.71, 27.56], [-4.07, -1.17, 27.46], [-4.07, -4.25, 27.46], [-2.61, -2.71, 25.5], [-5.54, -2.71, 25.51], [-4.06, -1.17, 23.55], [-4.08, -4.27, 23.57], [-5.54, -2.73, 23.45], [-4.04, -1.16, 21.48], [-4.11, -4.24, 21.49], [-2.61, -2.72, 21.5], [-5.5, -2.64, 19.48], [-3.93, -1.27, 19.33], [-4.17, -4.3, 19.4], [-5.54, -5.8, 33.44], [-2.62, -5.81, 33.58], [-7.01, -4.26, 31.67], [-7.0, -7.35, 31.67], [-2.61, -5.8, 31.56], [-7.0, -4.25, 29.55], [-7.0, -7.35, 29.55], [-5.54, -5.8, 29.58], [-2.61, -5.8, 27.56], [-7.0, -4.26, 27.46], [-7.0, -7.35, 27.46], [-5.54, -5.8, 25.5], [-2.61, -5.81, 25.51], [-7.01, -4.26, 23.57], [-7.01, -7.34, 23.57], [-2.61, -5.8, 23.46], [-6.99, -4.23, 21.49], [-6.98, -7.38, 21.48], [-5.56, -5.8, 21.45], [-2.64, -5.8, 19.17], [-7.14, -4.1, 19.4], [-7.14, -7.5, 19.39], [-8.47, -8.89, 33.44], [-5.55, -8.91, 33.58], [-4.08, -7.35, 31.67], [-1.14, -1.16, 31.67], [-5.54, -8.89, 31.56], [-4.07, -7.34, 29.55], [-1.14, -1.17, 29.55], [-8.47, -8.9, 29.58], [-5.54, -8.9, 27.56], [-4.07, -7.35, 27.46], [-1.14, -1.16, 27.46], [-8.47, -8.89, 25.5], [-5.54, -8.9, 25.51], [-4.07, -7.34, 23.57], [-1.13, -1.16, 23.55], [-5.53, -8.88, 23.45], [-4.11, -7.36, 21.49], [-1.11, -1.17, 21.48], [-8.47, -8.89, 21.5], [-5.51, -8.96, 19.48], [-4.17, -7.31, 19.39], [-0.99, -1.06, 19.33]], "relaxed_positions_A": [[-2.94, -1.16, 6.74], [-4.4, -3.48, 7.55], [-4.4, -1.16, 9.13], [-5.86, -3.47, 9.95], [-2.93, -1.16, 11.64], [-4.39, -3.48, 12.48], [-4.41, -1.15, 14.24], [-5.84, -3.42, 15.04], [-4.1, -1.22, 17.31], [-4.33, -3.95, 17.51], [-5.87, -1.16, 6.74], [-1.47, -3.48, 7.55], [-1.47, -1.16, 9.13], [-2.93, -3.47, 9.95], [-5.86, -1.16, 11.64], [-1.46, -3.48, 12.48], [-1.48, -1.16, 14.24], [-2.92, -3.37, 15.08], [-1.17, -1.1, 17.32], [-1.49, -3.82, 17.53], [-2.94, -5.79, 6.74], [-4.4, -8.11, 7.55], [-4.4, -5.79, 9.13], [-5.86, -8.11, 9.95], [-2.93, -5.8, 11.64], [-4.39, -8.12, 12.48], [-4.36, -5.8, 14.09], [-5.84, -8.17, 15.04], [-2.85, -5.8, 16.39], [-4.32, -7.66, 17.51], [-5.87, -5.79, 6.74], [-7.33, -8.11, 7.55], [-7.33, -5.79, 9.13], [-2.93, -8.11, 9.95], [-5.86, -5.8, 11.64], [-7.32, -8.12, 12.48], [-7.31, -5.8, 14.04], [-2.92, -8.22, 15.08], [-5.87, -5.8, 16.29], [-7.35, -7.76, 17.52], [-2.78, -2.7, 33.5], [-5.73, -2.72, 33.64], [-4.25, -1.16, 31.73], [-4.25, -4.25, 31.73], [-5.71, -2.7, 31.63], [-4.25, -1.15, 29.62], [-4.25, -4.25, 29.62], [-2.79, -2.71, 29.64], [-5.71, -2.71, 27.63], [-4.25, -1.16, 27.53], [-4.25, -4.25, 27.53], [-2.78, -2.7, 25.57], [-5.72, -2.71, 25.57], [-4.25, -1.16, 23.59], [-4.26, -4.26, 23.62], [-5.72, -2.71, 23.5], [-4.24, -1.18, 21.52], [-4.26, -4.24, 21.55], [-2.78, -2.71, 21.48], [-5.69, -2.65, 19.47], [-4.19, -1.19, 19.36], [-4.27, -4.25, 19.45], [-5.71, -5.79, 33.5], [-2.8, -5.81, 33.64], [-7.18, -4.25, 31.73], [-7.18, -7.34, 31.73], [-2.78, -5.8, 31.63], [-7.18, -4.24, 29.62], [-7.18, -7.34, 29.62], [-5.72, -5.8, 29.64], [-2.78, -5.8, 27.63], [-7.18, -4.25, 27.53], [-7.18, -7.34, 27.53], [-5.71, -5.79, 25.57], [-2.79, -5.8, 25.57], [-7.19, -4.24, 23.62], [-7.19, -7.35, 23.62], [-2.79, -5.8, 23.51], [-7.19, -4.28, 21.54], [-7.19, -7.31, 21.54], [-5.72, -5.8, 21.46], [-2.8, -5.8, 19.33], [-7.24, -4.18, 19.44], [-7.24, -7.41, 19.44], [-8.64, -8.88, 33.5], [-5.73, -8.9, 33.64], [-4.25, -7.34, 31.73], [-1.32, -1.16, 31.73], [-5.71, -8.89, 31.63], [-4.25, -7.34, 29.62], [-1.32, -1.16, 29.62], [-8.65, -8.89, 29.64], [-5.71, -8.89, 27.63], [-4.25, -7.34, 27.53], [-1.32, -1.16, 27.53], [-8.64, -8.89, 25.57], [-5.72, -8.89, 25.57], [-4.26, -7.34, 23.62], [-1.32, -1.16, 23.6], [-5.72, -8.88, 23.5], [-4.26, -7.35, 21.54], [-1.31, -1.14, 21.52], [-8.64, -8.88, 21.48], [-5.7, -8.95, 19.47], [-4.27, -7.35, 19.45], [-1.26, -1.13, 19.37]], "largest_force_eV_per_A": 0.075}, "notes_on_the_results": {"warnings": ["The joined cell has rearranged, moving an atom of Ti in Ti by 1.3 Å, and another search could end elsewhere."]}, "run_times": ["structure search with the learned potential PET-MAD and D3 (106 atoms): 294 s on 16 vCPUs (AMD EPYC).", "r²SCAN+rVV10 relaxation of a slab in our DFT code, 5 runs (40 to 106 atoms): 92 to 684 s each on 16 vCPUs (AMD EPYC, Intel Xeon).", "r²SCAN+rVV10 single point of a slab in our DFT code, 5 runs (40 to 106 atoms): 45 to 275 s each on 16 vCPUs (AMD EPYC, Intel Xeon)."]}